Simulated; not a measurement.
{"formula": "EuPt2As2", "space_group": "P4/nmm", "property": "magnetic moments under pressure", "method": {"name": "r²SCAN, from cells of slightly less and more volume with the shape and atoms relaxed, at 0 K", "program": "dft", "known_error": "In our tests of r²SCAN on three strongly magnetic metals, the net moment's fall with pressure was within 12% of the measured one in two of them, but three times too small in YFe₂, and in 29 crystals whose d ln m/d ln V was 1 or more, another meta-GGA found no magnetic order in half, and typically differed by a factor of two in the rest."}, "notes": ["The values leave out spin–orbit coupling.", "The remaining notes are on the crystal's structure and ground state.", "r²SCAN puts Eu's filled 4f levels too high, which narrows the gap of a compound of divalent Eu or closes it, and its volume can be 5% too small.", "r²SCAN can choose the wrong magnetic order in a metal."], "caution": "Some of these results are doubtful; see the notes after them.", "structure": {"origin_choice": 2, "cell": {"a": 4.464, "c": 9.817}, "sites": [["Eu", "2c", 0.25, 0.25, 0.2513], ["Pt", "2a", 0.75, 0.25, 0], ["Pt", "2c", 0.25, 0.25, 0.6186], ["As", "2b", 0.75, 0.25, 0.5], ["As", "2c", 0.25, 0.25, 0.8696]], "relaxed_in": "r²SCAN", "starting_structure": "a calculated one from the Materials Project"}, "values": {"log_moment_slope_with_log_volume": 0.04, "hydrostatic_bulk_modulus_GPa": 119}, "ground_state": {"method": "r²SCAN", "program": "dft", "energy_above_hull_meV_per_atom": 70, "magnetic_order": "antiferromagnetic"}, "notes_on_the_results": {"notes": ["With 2% less and more volume (steps of 0.02 in ln V), and the shape and atoms relaxed, in the same magnetic order, the pressure changes by +2.50 and −2.26 GPa, which is a bulk modulus of 119 GPa. Each 1% of volume changes a by 0.42% and c by 0.17%.", "The integral of the spin density's size, which is 1.40 μB per atom, changes by −0.09% when squeezed and by +0.08% when stretched, so d ln m/d ln V is 0.04.", "Its elastic constants didn't settle whether the structure is mechanically stable, and these results are for it with its symmetry kept."]}, "run_times": {"this_property": ["r²SCAN relaxation in a fixed cell, 6 runs (20 atoms, 256 k-points, spin-polarised): from 98 s (2 steps) to 2.9 min (5 steps) on 16 vCPUs (AMD EPYC), summing to 13 min."]}}